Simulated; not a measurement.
{"formula": "AmS", "space_group": "Fm-3m", "property": "Bader charges", "method": {"name": "r²SCAN, with Bader's analysis of the density", "program": "our DFT code", "known_error": "In our tests on over 100 crystals, our DFT code's and VASP's mean charges of an element differed by 0.01 e in the median, and by about 0.3 e at most, in perchlorates, where our DFT code's match a calculation with all the electrons."}, "notes": ["A Bader charge is not an oxidation state: in a salt it's usually smaller, and in an alloy it also counts how the atoms share the space.", "Our own script averages the atoms' charges, and gives any maximum of the density on a bond between two like atoms of a non-metal or metalloid to those atoms.", "Electrons between the atoms, as in an electride, count as an atom's unless the density has a maximum there.", "The values leave out spin–orbit coupling.", "The remaining notes are on the crystal's structure and ground state.", "Nearly all the compounds of Am from which the hull is built are copies of like elements' compounds, so a missing competing phase is likelier than usual.", "A partly filled 5f shell has several states in r²SCAN, and a calculation can end in one that is up to 0.1 eV per atom above the lowest, with another gap and another ranking of the magnetic orders. In our tests, r²SCAN's volumes for metals with moments on americium ran from 4 to 15% too large. In our tests against measurement, r²SCAN bound trivalent americium too weakly, by about 0.8 eV for each Am atom, and tetravalent by 0.4. So it can make americium divalent where it really isn't.", "The ground state's moments on americium are the spins alone, without the orbital moments that spin–orbit coupling brings. In trivalent americium, the usual kind, the orbital moment cancels the spin, so americium may really have no moment.", "DFT can miss strong correlation in the 5f bands of americium, so the real states at the Fermi level may be quite different.", "r²SCAN can give a metal moments that are too large, or that the real one lacks, and can choose the wrong order."], "structure": {"cell": {"a": 5.788}, "sites": [["Am", "4a", 0, 0, 0], ["S", "4b", 0.5, 0.5, 0.5]], "relaxed_in": "r²SCAN", "starting_structure": "a guess, made by putting other elements into another crystal's structure, with its cell estimated from like compounds, by learned potentials and a fit to DFT's volumes"}, "values": {"mean_charges_e": {"Am": 1.42, "S": -1.42}, "mean_basin_volumes_Å3": {"Am": 21.9, "S": 26.6}}, "ground_state": {"method": "r²SCAN", "program": "our DFT code", "energy_above_hull_meV_per_atom": 0, "magnetic_order": "ferromagnetic"}, "notes_on_the_results": {"notes": ["The remaining notes are on the crystal's structure and ground state.", "Spin–orbit coupling takes the ground state's density of states at the Fermi level from 0.33 to 0.42 per eV per atom."]}, "run_times": {"this_property": ["Our DFT code, r²SCAN single point with Bader charges (2 atoms, 16×16×16 k-mesh, spin-polarised): 17 s on 4 vCPUs (Intel Xeon)."]}}